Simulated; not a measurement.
{"series": "one dangling bond's passivants (at H136, a dangling bond on Si, backed by three Si (a model of the Pb1 centre)) in a stack of nitrided SiO₂ on Si(001), by the passivant", "what_changes": "the passivant", "about": "These values are gathered from the members' own records, and the series may have further members that aren't given here. A pair of members is compared in the methods that have both. The methods disagree on it if two put it in opposite orders, each by more than any stated margin, and it's otherwise too close to tell if one is within that margin. Signs are counted likewise. A percentage is null where the mean size is within the margin. Agreement between methods doesn't show that they're right.", "quantities": [{"quantity": "the binding energy against the free atoms or radicals, in eV, with the Fermi level at mid-gap in Si", "methods_and_checks": ["Plane-wave PAW DFT, with waves that fade out about a cutoff of 510 eV and end at 561, the one k-point (¼, ¼, ¼) and 0.01 eV of Gaussian smearing. The meta-GGA r²SCAN and the screened hybrid HSE06 each relaxed all the atoms, at a fixed lattice. The learned potential PET-MAD proposed the forms. Each defect is in its lowest held charge, and a group such as OH is whole unless a note says otherwise. A layer's band edges are calculated apart, in the same functional on a k-mesh, and lined up by the potential at its inner atoms. They are the bulk material's, and lack a thin layer's confinement, though a monolayer's are those of the lone sheet. A crystal's have r²SCAN's shift from spin–orbit coupling, which nothing else has, and a glass's lie in the tails of its bands. Against 10 measured activation energies of H₂'s reaction with dangling bonds and of the H's loss, with zero-point terms, HSE06 was 0.35 eV off on average (16% of their size). That missed our marks, but beat predicting no change between like cases. The others' mean misses were: HISS 0.36 eV (17%), r²SCAN 0.39 eV (18%). At the Si and Ge of a channel, its barriers counted from H₂ in the gas were on average 0.33 eV too low (21%), and its energies to free an H atom 0.48 eV too high (18%). Some of the measured barriers count from H₂ dissolved in the oxide, which could move that first error by 0.1 eV (6%) either way. Those are all in Si, SiGe, SiC or SiO₂, and no other material's, passivant's or step's energy was checked. r²SCAN's anharmonic X–H stretches were on average 2.6% from 12 measured ones, some of them on free surfaces. That failed our check, as it did no better between like cases than predicting no change. Against 10 measured levels of dangling bonds at Si and SiC under SiO₂, HSE06 was 0.58 eV off on average (28% of the gap). That failed our check, as it did no better between like cases than predicting no change. On Si its +1/0 levels were on average 0.31 eV too low (28%), and its 0/−1 levels 0.13 eV too high (12%). On SiC those of a C adatom over a second-layer C, which may not be the measured centre, were 2.01 eV too high (62%). Against 46 measured levels of main-group defects in bulk crystals, placed in the middle of such stacks' channels, HSE06 gave a value for 43, and was 0.13 eV off on average (7% of the gap). That missed our marks, but beat predicting no change between like cases. Against 24 measured levels of transition metals placed likewise, HSE06 was 0.18 eV off on average (13% of the gap). That passed our check. Against 9 measured levels in insulators, which are less surely assigned, HSE06 gave a value for 7, and was 0.54 eV off on average (8% of the insulator's calculated gap), mostly too low. That missed our marks, but beat predicting no change between like cases. Against 36 measured valence offsets at insulators, HSE06 was 0.73 eV off on average (36% of their size), mostly too low. That missed our marks, but beat predicting no change between like cases. HSE06's isotropic hyperfine couplings were a median of 22% from 9 measured ones. That missed our marks, but beat predicting no change between like cases."], "members": [{"member": "F", "note": "The stack was built round an H atom at this site, so a larger passivant may have less room than one that was there as the insulator grew.", "HSE06": 5.69, "HISS": 5.79, "r²SCAN": 5.82}, {"member": "H", "HSE06": 3.5, "HISS": 3.56, "r²SCAN": 3.52}], "agreement": {"margin": 0.05, "all methods": {"on_each_member's_sign": {"agree": 2, "disagree": 0}, "on_each_pair's_order": {"agree": 1, "disagree": 0}}, "HISS against HSE06": {"on_each_member's_sign": {"agree": 2, "disagree": 0}, "on_each_pair's_order": {"agree": 1, "disagree": 0}, "mean_difference": 0.08, "mean_absolute_difference_as_percent_of_the_mean_size": 1.7, "mean_absolute_difference_in_changes_between_members_as_percent_of_their_mean_size": 1.8}, "r²SCAN against HSE06": {"on_each_member's_sign": {"agree": 2, "disagree": 0}, "on_each_pair's_order": {"agree": 1, "disagree": 0}, "mean_difference": 0.075, "mean_absolute_difference_as_percent_of_the_mean_size": 1.6, "mean_absolute_difference_in_changes_between_members_as_percent_of_their_mean_size": 5.0}}}, {"quantity": "the energy that passivation takes up, in eV, with atoms exchanged with their elements and the Fermi level at mid-gap in Si", "methods_and_checks": ["Plane-wave PAW DFT, with waves that fade out about a cutoff of 510 eV and end at 561, the one k-point (¼, ¼, ¼) and 0.01 eV of Gaussian smearing. The meta-GGA r²SCAN and the screened hybrid HSE06 each relaxed all the atoms, at a fixed lattice. The learned potential PET-MAD proposed the forms. Each defect is in its lowest held charge, and a group such as OH is whole unless a note says otherwise. A layer's band edges are calculated apart, in the same functional on a k-mesh, and lined up by the potential at its inner atoms. They are the bulk material's, and lack a thin layer's confinement, though a monolayer's are those of the lone sheet. A crystal's have r²SCAN's shift from spin–orbit coupling, which nothing else has, and a glass's lie in the tails of its bands. Against 10 measured activation energies of H₂'s reaction with dangling bonds and of the H's loss, with zero-point terms, HSE06 was 0.35 eV off on average (16% of their size). That missed our marks, but beat predicting no change between like cases. The others' mean misses were: HISS 0.36 eV (17%), r²SCAN 0.39 eV (18%). At the Si and Ge of a channel, its barriers counted from H₂ in the gas were on average 0.33 eV too low (21%), and its energies to free an H atom 0.48 eV too high (18%). Some of the measured barriers count from H₂ dissolved in the oxide, which could move that first error by 0.1 eV (6%) either way. Those are all in Si, SiGe, SiC or SiO₂, and no other material's, passivant's or step's energy was checked. r²SCAN's anharmonic X–H stretches were on average 2.6% from 12 measured ones, some of them on free surfaces. That failed our check, as it did no better between like cases than predicting no change. Against 10 measured levels of dangling bonds at Si and SiC under SiO₂, HSE06 was 0.58 eV off on average (28% of the gap). That failed our check, as it did no better between like cases than predicting no change. On Si its +1/0 levels were on average 0.31 eV too low (28%), and its 0/−1 levels 0.13 eV too high (12%). On SiC those of a C adatom over a second-layer C, which may not be the measured centre, were 2.01 eV too high (62%). Against 46 measured levels of main-group defects in bulk crystals, placed in the middle of such stacks' channels, HSE06 gave a value for 43, and was 0.13 eV off on average (7% of the gap). That missed our marks, but beat predicting no change between like cases. Against 24 measured levels of transition metals placed likewise, HSE06 was 0.18 eV off on average (13% of the gap). That passed our check. Against 9 measured levels in insulators, which are less surely assigned, HSE06 gave a value for 7, and was 0.54 eV off on average (8% of the insulator's calculated gap), mostly too low. That missed our marks, but beat predicting no change between like cases. Against 36 measured valence offsets at insulators, HSE06 was 0.73 eV off on average (36% of their size), mostly too low. That missed our marks, but beat predicting no change between like cases. HSE06's isotropic hyperfine couplings were a median of 22% from 9 measured ones. That missed our marks, but beat predicting no change between like cases."], "members": [{"member": "F", "note": "The stack was built round an H atom at this site, so a larger passivant may have less room than one that was there as the insulator grew.", "HSE06": -4.91, "HISS": -5.14, "r²SCAN": -4.96}, {"member": "H", "HSE06": -1.24, "HISS": -1.3, "r²SCAN": -1.18}], "agreement": {"margin": 0.05, "all methods": {"on_each_member's_sign": {"agree": 2, "disagree": 0}, "on_each_pair's_order": {"agree": 1, "disagree": 0}}, "HISS against HSE06": {"on_each_member's_sign": {"agree": 2, "disagree": 0}, "on_each_pair's_order": {"agree": 1, "disagree": 0}, "mean_difference": -0.145, "mean_absolute_difference_as_percent_of_the_mean_size": 4.7, "mean_absolute_difference_in_changes_between_members_as_percent_of_their_mean_size": 4.6}, "r²SCAN against HSE06": {"on_each_member's_sign": {"agree": 2, "disagree": 0}, "on_each_pair's_order": {"agree": 1, "disagree": 0}, "mean_difference": 0.005, "mean_absolute_difference_as_percent_of_the_mean_size": 1.8, "mean_absolute_difference_in_changes_between_members_as_percent_of_their_mean_size": 3.0}}}]}